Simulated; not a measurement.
{"property": "capture of carriers at a defect's level", "host": "4H-SiC", "formula": "SiC", "space_group": "P6_3mc", "defect": "an interstitial Co", "symbol": "Co_i", "level": "(+1/0)", "method": "Every value is calculated by DFT, and not measured, in our plane-wave PAW DFT code. Each is under its method's name: the screened hybrid HSE06; DD-r²SCAN, which is r²SCAN with a share of 1/ε∞ = 0.151 of unscreened exact exchange; the middle-range hybrid HISS; or plain r²SCAN, whose gap is too narrow. The cell has 160 sites, on r²SCAN's lattice, with a shifted 2×2×2 k-mesh and smooth cutoffs centred on 390 eV (HSE06 and HISS) and 510 eV (DD-r²SCAN and r²SCAN). Each charge's start came from a search of many sites, shapes and spins in r²SCAN and HSE06. HSE06 relaxed those starts. To find two states that a downhill path joins, one charge's structure is then given the other charge and relaxed. Each method relaxed both states at those spins, and followed each along the line through the minima, with closed shells kept unpolarised. Lower electronic states were searched for at both minima's structures, and not at the other points. The points take a looser SCF tolerance than the default, which moved a test's energy by under 0.2 meV. Where the carrier leaves its orbital on the defect, the difference of the two curves is extended as a straight line. Levels have Kumagai and Oba's correction (Phys. Rev. B 89, 195205), and count from that method's own band edges. The ions beyond the cell are added, as a second vibration that a point charge displaces, to the relaxation energies, Huang–Rhys factors, light, barriers and cross-sections. Cross-sections follow Alkauskas, Yan and Van de Walle (Phys. Rev. B 90, 075202), on each method's anharmonic curves. All take HSE06's electron–phonon coupling with the bands within 26 meV of the edge, uncorrected for the cell's charge, and a point charge's Sommerfeld factor at HSE06's harmonic mean mass. That analysis is by our own code. There is no spin–orbit coupling, dispersion term, vibrational entropy or narrowing of the gap by vibrations.", "lab_check": {"result": "This kind missed most of the marks that were set before it was compared with measurements. Only its levels passed. The figures are HSE06's, mostly for Si, Ge and GaN, and no gate oxide or silicon nitride was checked.", "levels": "Passed in HSE06 and DD-r²SCAN, and missed in the other two. 55 of 57 were found, and missed by 0.13 eV on average (10% of the gap), and by up to 0.67. DD-r²SCAN's missed by 0.13, HISS's by 0.18 and r²SCAN's by 0.28. Differences within a host missed by 0.14 eV, which is 90% of their mean size, though those over 0.2 eV had the right sign in 93% of pairs. The only three in oxides (Ga₂O₃ and ZnO) were all about 0.4 eV too shallow (34 to 71% of their depth). HSE06's gaps of GaN and AlN are 8% too narrow, and the other hybrids' 5 to 16% too wide. Oxides' gaps may be further off.", "relaxation_energies": "Missed. 20 were too large by 0.17 eV on average (53% of the measured mean), as an offset and not a factor, and the other hybrids' were larger still. In GaN about 0.07 eV of that comes from how the measured ones are defined. Changes within a host were good to 28%, and those over 0.1 eV had the right sign in 96% of pairs. Ten phonon energies were 37% too low, largely as they leave out the ions beyond the cell.", "light": "Missed. All 16 energies were too low, by 0.45 eV on average (17%; DD-r²SCAN's missed by 12% and HISS's by 11%) and by up to 1.3 in ZnO, though changes over 0.2 eV within a host all had the right sign. Ten widths in GaN were within 11% on average, but their order was unreliable.", "cross_sections": "Missed badly. 30 of 44 got a value. The 16 that release under three times their relaxation energy were off by a median factor of 10, and by up to 10⁵. The other 14 were off by a median factor of about 6,000, and by up to 10¹⁰ or more, nearly all too low, as were all 7 at attractive centres.", "barriers": "Missed. The cross-sections' own had a value for only 11, which missed by 0.02 eV on average, or as much as their size. Of the 16 classical barriers on the curves, 8 were under 0.1 eV, and the rest were 0.12 to 2.3 eV. So a high barrier or a small cross-section here doesn't show that the real capture is slow."}, "known_error": "A random sample, of 69 levels of 25 defects, was repeated in HSE06 in a cell about twice as large, at one k-point. In gaps over 2 eV the levels moved by 0.3% of the gap on average, the relaxation energies by 1.5% of their mean and the barriers by 5% of theirs. In narrower gaps those were 1.3%, 7% and 27%, the last mostly in a few cases. Cross-sections typically moved under twofold, but at worst by over 10⁵ (in Ge). By the later, fuller set of those repeats, about one in nine distances between the minima, and one in seven Huang–Rhys factors, moved by 10% or more. Searching 26 crossings in all coordinates changed their barriers by about 20% of their mean, and lowered 5 by over 0.1 eV. In a small cell, VASP's HSE06 repeated 172 sums of the two relaxation energies to 0.3% of their mean in the wider gaps, and to 0.5% in the narrower. In one more it ended in another electronic state, and was 55% higher. A barrier that rests on an extended curve is rough. Searching 47 defects again, with three times the random moves, found a state that was over 0.1 eV lower at 5 of their 154 stable charges (3%), all in oxides.", "definitions": "Q is the mass-weighted distance along the straight line from the higher charge's minimum (x = 0) to the lower's (x = 1). A charge's relaxation energy is its energy at the other's structure above its own minimum. Its phonon energy is from the cell's curvature along Q about that minimum, and its Huang–Rhys factor counts the phonons in its relaxation. A barrier on the curves is the least classical energy at which the two states meet, with the carrier at its band's edge. Tunnelling or a crossing off the line can make a real activation energy far lower, and a repulsive centre's field adds to it. Marcus's is (released − λ)²/4λ, for the mean relaxation energy λ, where the two are within twofold. A capture is inverted if it releases more than the final charge's relaxation energy. Light's energies are vertical ones, between the level and that band's edge. They're given where they lie in the gap and both charges keep the carrier on the defect, and don't show that it glows. A width is at half height, for a Gaussian. It takes one vibration along the line for all those in the cell, and so is narrower than they would give wherever soft and stiff ones both take part. A cross-section is for direct capture by many phonons alone, into one final structure, and is the coefficient over √(3kT/m), with the density-of-states mass. It leaves out capture through excited or hydrogen-like states, other vibrations, Auger capture and light, so a real one can be far larger. The carrier is taken to be in its band, though many oxides trap holes by themselves. A host's atom between the sites, with an empty site beside it, has sometimes just swung aside by about 1 Å, with its bonds whole. A small v is a vacancy.", "notes_with_values_in_HSE06_unless_they_name_another_method": ["Some of these results are doubtful; see the notes after them."], "band_gap_eV": {"HSE06": 3.14, "DD-r²SCAN": 3.5, "HISS": 3.68, "r²SCAN": 2.61}, "level_above_valence_band_eV": {"HSE06": 2.44, "DD-r²SCAN": 2.66, "HISS": 2.94, "r²SCAN": 1.7}, "distance_between_the_minima_u½Å": {"HSE06": 5.84, "DD-r²SCAN": 5.89, "HISS": 5.81, "r²SCAN": 6.07}, "longest_move_of_an_atom_Å": {"HSE06": 0.73, "DD-r²SCAN": 0.73, "HISS": 0.72, "r²SCAN": 0.75}, "part_of_each_relaxation_energy_from_ions_beyond_the_cell_eV": 0.09, "states": [{"charge": 1, "net_spin_μB": 2, "structure_in_HSE06": "One Co lies between the sites, with 6 C at 2.12 to 2.29 Å and 6 Si at 2.12 to 2.53 Å. Only an atom's twelve nearest neighbours are counted, and others may be as near as the last.", "relaxation_energy_eV": {"HSE06": 1.11, "DD-r²SCAN": 1.14, "HISS": 1.23, "r²SCAN": 0.91}, "phonon_energy_meV": {"HSE06": 25, "DD-r²SCAN": 25, "HISS": 26, "r²SCAN": 24}, "Huang_Rhys_factor": {"HSE06": 42.0, "DD-r²SCAN": 42.0, "HISS": 45.0, "r²SCAN": 35.0}}, {"charge": 0, "net_spin_μB": 1, "structure_in_HSE06": "One Co lies between the sites, with 3 C at 1.86 to 1.96 Å and 6 Si at 2.12 to 2.43 Å.", "relaxation_is_a_rough_one_from_an_extended_curve_in": "DD-r²SCAN and r²SCAN", "relaxation_energy_eV": {"HSE06": 0.94, "DD-r²SCAN": 1.02, "HISS": 0.99, "r²SCAN": 1.01}, "phonon_energy_meV": {"HSE06": 22, "DD-r²SCAN": 23, "HISS": 23, "r²SCAN": 23}, "Huang_Rhys_factor": {"HSE06": 39.0, "DD-r²SCAN": 42.0, "HISS": 41.0, "r²SCAN": 41.0}}], "electron_capture": {"reaction": "Co_i(+1) + e⁻ → Co_i(0)", "centre": "attractive", "energy_released_eV": {"HSE06": 0.7, "DD-r²SCAN": 0.85, "HISS": 0.74, "r²SCAN": 0.91}, "barrier_rests_on_an_extended_curve_in": "DD-r²SCAN and r²SCAN", "barrier_on_the_curves_eV": {"HSE06": 0.05, "DD-r²SCAN": 0.02, "HISS": 0.05, "r²SCAN": 0.01}, "Marcus's_barrier_eV": {"HSE06": 0.02, "DD-r²SCAN": 0.01, "HISS": 0.03, "r²SCAN": 0.0}, "absorbed_light_that_frees_the_carrier_eV": {"HSE06": 1.81, "DD-r²SCAN": 1.98, "HISS": 1.97, "r²SCAN": 1.81}, "doubts_on_the_cross_section": "An attractive centre often captures much faster through its hydrogen-like states.", "direct_multiphonon_cross_section_at_300_K_cm²": {"HSE06": 8.4e-15, "DD-r²SCAN": 2.4e-14, "HISS": 8.6e-15, "r²SCAN": 3.9e-14}, "its_range_among_the_hybrids_in_decades": 0.5, "in_HSE06": {"coupling_eV_per_u½Å": 0.0081, "coupling_taken_at": "Co_i(0)", "Sommerfeld_factor_at_300_K": 9.5, "coefficient_at_300_K_cm³_per_s": 1.7e-07, "cross_section_cm²": {"150 K": 9.8e-15, "450 K": 6.9e-15}, "its_activation_energy_near_300_K_eV": -0.01}}, "hole_capture": {"reaction": "Co_i(0) + h⁺ → Co_i(+1)", "centre": "neutral", "energy_released_eV": {"HSE06": 2.44, "DD-r²SCAN": 2.66, "HISS": 2.94, "r²SCAN": 1.7}, "barrier_on_the_curves_eV": {"DD-r²SCAN": "not found, as too few points count", "HISS": "not found, as too few points count"}, "Marcus's_barrier_eV": {"HSE06": 0.49, "DD-r²SCAN": 0.58, "HISS": 0.75, "r²SCAN": 0.14}, "emitted_light_eV": {"HSE06": 1.33, "DD-r²SCAN": 1.52, "HISS": 1.71, "r²SCAN": 0.79}, "its_width_at_0_K_eV": {"HSE06": 0.3, "DD-r²SCAN": 0.3, "HISS": 0.31, "r²SCAN": 0.28}, "direct_multiphonon_cross_section_at_300_K_cm²": {"HSE06": 8e-24, "r²SCAN": 1e-19}, "in_HSE06": {"coupling_eV_per_u½Å": 0.027, "coupling_taken_at": "Co_i(0)", "Sommerfeld_factor_at_300_K": 1.0, "coefficient_at_300_K_cm³_per_s": 7.3e-17, "cross_section_cm²": {"150 K": 2.7e-24, "450 K": 2.6e-23}, "its_activation_energy_near_300_K_eV": 0.06}}, "agreement_between_methods": {"the_level_lies": {"in the gap's upper half": "HSE06, DD-r²SCAN, HISS and r²SCAN"}, "the_lower_barrier_on_the_curves_is": {"the electron's": "HSE06 and r²SCAN"}, "the_electron's_capture_is": {"not inverted": "HSE06, DD-r²SCAN, HISS and r²SCAN"}, "the_hole's_capture_is": {"inverted": "HSE06, DD-r²SCAN, HISS and r²SCAN"}, "range_of_λ_among_the_hybrids_as_percent_of_its_mean": 8}, "atoms_in_HSE06": {"orbital_that_takes_the_carrier": "By Löwdin's projections at x = 0.43 and one k-point, which can make like atoms differ, it has 69% on Co1 (mostly d), and 2% on the half of the atoms that is furthest from the defect.", "bonds_and_near_distances_that_change_most_Å_from_+1_to_0": ["C4–Co1 2.287 → 2.897", "C6–Co1 2.289 → 2.807", "C5–Co1 2.287 → 2.801", "Si4–Co1 2.526 → 2.125", "Si6–Co1 2.529 → 2.128", "Si5–Co1 2.527 → 2.185"], "columns": "atom | place at x = 0, in Å from the defect's middle | move to x = 1, in Å | moments at x = 0 and 1, in μB | Bader charges likewise", "nearest_atoms": ["Co1 | 0.00 0.00 0.00 | 0.00 -0.08 0.72 | 1.64 0.81 | 0.31 -0.23", "C1 | 1.57 0.91 1.10 | 0.06 0.04 -0.03 | 0.01 0.01 | -2.78 -2.73", "Si1 | 0.00 -1.94 -0.87 | 0.00 0.11 0.00 | 0.02 0.01 | 2.78 2.81", "Si2 | -1.68 0.97 -0.87 | 0.12 -0.05 0.02 | 0.02 0.00 | 2.78 2.81", "C2 | 0.00 -1.81 1.10 | 0.00 -0.10 -0.05 | 0.01 0.06 | -2.78 -2.61", "C3 | -1.57 0.90 1.11 | -0.06 0.04 -0.03 | 0.01 0.01 | -2.78 -2.73", "Si3 | 1.68 0.97 -0.87 | -0.12 -0.05 0.02 | 0.02 0.00 | 2.78 2.81", "C4 | 0.00 1.78 -1.43 | 0.00 0.02 -0.05 | 0.04 0.00 | -2.74 -2.85", "C5 | 1.54 -0.89 -1.43 | 0.00 0.00 -0.04 | 0.04 0.01 | -2.74 -2.83", "C6 | -1.55 -0.89 -1.43 | 0.00 0.00 -0.04 | 0.04 0.01 | -2.74 -2.83", "Si4 | 1.58 -0.91 1.75 | 0.07 0.00 0.03 | 0.01 0.01 | 2.85 2.76", "Si5 | 0.00 1.82 1.75 | 0.00 0.03 -0.01 | 0.01 0.02 | 2.85 2.80", "Si6 | -1.58 -0.91 1.75 | -0.07 -0.01 0.02 | 0.01 0.01 | 2.85 2.76"]}, "curves_in_HSE06": {"columns": "x | Q in u½Å | the cell's energy in eV above its own minimum, of Co_i(+1) | of Co_i(0). Brackets mark a point that the curve leaves out, as one charge's electrons are changing their state there or before it, and a dash one that wasn't obtained.", "points": ["-0.86 | -5.01 | 2.584 | –", "-0.64 | -3.75 | 1.407 | –", "-0.44 | -2.57 | 0.622 | –", "-0.25 | -1.48 | 0.192 | (0.908)", "0.00 | 0.00 | 0.000 | (0.848)", "0.14 | 0.83 | 0.047 | 0.689", "0.29 | 1.67 | 0.167 | 0.530", "0.43 | 2.50 | 0.325 | 0.380", "0.57 | 3.34 | 0.496 | 0.243", "0.71 | 4.17 | 0.666 | 0.125", "0.86 | 5.00 | 0.835 | 0.036", "1.00 | 5.84 | 1.020 | 0.000", "1.29 | 7.54 | 1.575 | 0.213", "1.48 | 8.63 | 2.144 | 0.619", "1.70 | 9.93 | 3.054 | 1.387", "1.96 | 11.42 | (4.081) | 2.540"]}, "host_crystal": {"primitive_cell_Å": ["3.0779 0.0000 0.0000", "-1.5390 2.6655 0.0000", "0.0000 0.0000 10.0772"], "supercell_matrix": [[0, 4, 0], [2, -1, -1], [-5, -2, 0]], "nearest_image_Å": 12.3, "means_over_directions_in_r²SCAN": {"optical_permittivity": 6.64, "static_permittivity": 10.0, "mean_longitudinal_optical_phonon_meV": 121}, "masses_of_one_band_and_valley_in_HSE06": {"electron": {"density_of_states": 0.35, "harmonic_mean": 0.34}, "hole": {"density_of_states": 1.6, "harmonic_mean": 0.68}}}, "notes_on_the_results": {"notes_with_values_in_HSE06_unless_they_name_another_method": ["This Co_i(0) lies 0.39 eV above the lowest that was found at that charge, and so is metastable. The level between the two charges' lowest states is at 2.05 eV from the valence band's edge.", "Co_i(0) is never the lowest charge (a negative U), by at least 0.00 eV: +1 and -1 are equal at 2.05 eV from the valence band's edge.", "At the other charge's structure Co_i(0) has a lower electronic state than the one whose values are given: by 0.13 eV in HSE06 (net spin 1.5 μB) and 0.14 eV in HISS (net spin 1.5 μB).", "In HSE06 the curves leave out one or more points at or between the minima, from where the energy or slope breaks from their trend, so barriers beyond that are less sure.", "In HSE06, DD-r²SCAN, HISS and r²SCAN an atom moves by over 0.6 Å, so one straight vibration describes the change only roughly."]}, "run_times": ["HSE06 relaxation and search for lower electronic states in our DFT code, 4 runs (161 atoms): 23 to 64 s each on one H100.", "HSE06 in our DFT code: both charges' relaxations, the points of both curves, and the searches for lower electronic states (161 atoms): 310 s on one H100.", "HSE06 relaxation of the perfect supercell, and band edges in the primitive cell, in our DFT code (160 atoms): 12 s on one H200.", "HSE06 electron–phonon couplings with the band edges in our DFT code (161 atoms): 110 s on one H100.", "DD-r²SCAN in our DFT code: both charges' relaxations, the points of both curves, and the searches for lower electronic states (161 atoms): 533 s on one H100.", "DD-r²SCAN relaxation of the perfect supercell, and band edges in the primitive cell, in our DFT code (160 atoms): 15 s on one H200.", "HISS in our DFT code: both charges' relaxations, the points of both curves, and the searches for lower electronic states (161 atoms): 379 s on one H100.", "HISS relaxation of the perfect supercell, and band edges in the primitive cell, in our DFT code (160 atoms): 33 s on one H200.", "r²SCAN in our DFT code: both charges' relaxations, the points of both curves, and the searches for lower electronic states (161 atoms): 2,543 s on 32 vCPUs (AMD EPYC 9755).", "r²SCAN relaxation of the perfect supercell, and band edges in the primitive cell, in our DFT code (160 atoms): 17 s on 32 vCPUs (AMD EPYC)."]}